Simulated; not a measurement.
{"formula": "MgCdZn2Te4", "space_group": "I-42m", "property": "surface energy and band edges", "of": {"face": "(1 1 0)", "terminations": ["Zn2Te2, with MgCdTe2 at 2.21 Å beneath it as cut", "MgCdTe2, with Zn2Te2 at 2.21 Å beneath it as cut"]}, "method": {"name": "r²SCAN+rVV10 on a slab, with HSE06 for the band edges that are marked so", "program": "dft", "known_error": "In our tests on ten faces, ionisation energies were on average 0.4 eV off in HSE06 and 0.8 in r²SCAN, and up to 1.1 and 1.7 too low (MgO), and seven faces' affinities 0.3 and 0.4 eV off on average, and up to 0.9 and 1.2; the surface energy is untested."}, "notes": ["The cut breaks 3.6 Zn–Te (2.65 Å), 1.8 Cd–Te (2.81 Å) and 1.8 Mg–Te (2.77 Å) bonds per nm², for the two new faces together.", "The slab's two sides differ, so its energy and stress are their means, and any pair of numbers is in the order of the terminations.", "The slab is bare and stoichiometric. A learned potential (PET-OMat) chose its cut and starting positions, from which r²SCAN+rVV10 relaxed it, with its middle held. A reconstruction may have been missed.", "The remaining notes are on the crystal's structure and ground state.", "The gap in r²SCAN+rVV10 is typically 20 to 30% too narrow, by our tests.", "With spin–orbit coupling a gap in r²SCAN+rVV10 is usually too narrow, so it needn't be nearer the real one than the gap without."], "values": {"mean_surface_energy_J_per_m2": 0.42, "ionisation_energy_eV": [5.7, 5.49], "electron_affinity_eV": [3.89, 3.68], "ionisation_energy_hse06_eV": [5.94, 5.74], "electron_affinity_hse06_eV": [3.7, 3.5], "mean_tensile_surface_stress_averaged_over_directions_N_per_m": 0.3, "outer_atoms_move_out_from_slab_middle_A": [{"Te": 0.25, "Zn": -0.57}, {"Te": 0.17, "Cd": -0.55, "Mg": -0.53}]}, "structure": {"cell": {"a": 6.249, "c": 12.684}, "sites": [["Mg", "2a", 0, 0, 0], ["Cd", "2b", 0, 0, 0.5], ["Zn", "4d", 0, 0.5, 0.25], ["Te", "8i", 0.2469, 0.2469, 0.134]], "relaxed_in": "r²SCAN+rVV10", "starting_structure": "a calculated one from the Alexandria database", "slab": {"atoms": 40, "thickness_A": 22.1, "surface_cell": {"a": 7.73, "b": 7.73, "gamma": 110.3}}}, "ground_state": {"method": "r²SCAN+rVV10", "program": "dft", "energy_above_hull_meV_per_atom": 17, "magnetic_order": "none"}, "notes_on_the_results": {"notes": ["The values leave out spin–orbit coupling, which takes the crystal's gap from 1.82 to 1.55 eV, and can move both band edges."]}, "run_times": {"this_property": ["The learned potential PET-OMat, first guess at the structure, which DFT may not use (8 atoms): 8 s on 4 vCPUs (Intel Xeon).", "The learned potential PET-OMat, screening and relaxations of candidate slabs, 3 runs (at most 128 atoms): from 36 s (1 face) to 5.5 min (13 faces) on 16 vCPUs (AMD EPYC), summing to 6.7 min.", "r²SCAN+rVV10 single point, 5 runs (cell with vacuum): from 18 s (24 atoms, 9 k-points) to 83 s (64 atoms, 8 k-points) on 16 vCPUs (AMD EPYC), summing to 3.0 min.", "r²SCAN+rVV10 single point, 8 runs: from 11 s (8 atoms, 4×4×4 k-mesh) to 1.8 min (40 atoms, 8 k-points, cell with vacuum) on 4 vCPUs, summing to 4.7 min.", "r²SCAN+rVV10 relaxation in a fixed cell, 5 runs (cell with vacuum): from 13 s (16 atoms, 9 k-points, 5 steps) to 71 s (64 atoms, 3 k-points, 5 steps) on 16 vCPUs (AMD EPYC), summing to 3.2 min.", "r²SCAN+rVV10 relaxation in a fixed cell (40 atoms, 3 k-points, cell with vacuum, 4 steps): 2.0 min on 4 vCPUs (AMD EPYC).", "r²SCAN+rVV10 single point with band energies, 3 runs (cell with vacuum): from 31 s (24 atoms, 16 k-points, bands at 16 k-points) to 2.9 min (64 atoms, 8 k-points, bands at 14 k-points) on 16 vCPUs (AMD EPYC), summing to 4.5 min.", "r²SCAN+rVV10 single point with band energies, 2 runs (8 atoms, bands at 1 k-point): 9 s (32 k-points) and 10 s (75 k-points) on 4 vCPUs (AMD EPYC).", "HSE06 single point with band energies (8 atoms, 75 k-points, bands at 3 k-points): 30 s on 16 vCPUs (AMD EPYC).", "HSE06 single point, 2 runs (4 k-points, cell with vacuum): 2.7 min (16 atoms) and 6.1 min (24 atoms) on 16 vCPUs (AMD EPYC).", "HSE06 single point (40 atoms, 2 k-points, cell with vacuum): 8.8 min on 32 vCPUs (AMD EPYC).", "Together these used 12 vCPU-hours.", "These runs were for 3 cuts of its faces together."]}}